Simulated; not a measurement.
{"material": "amorphous SiO₂/largely crystalline HfO₂ with an oxide layer of 75% Sn and 25% Tm", "family": "dipole layers between amorphous silica and largely crystalline hafnia", "design": {"dopant": "Sn", "codopant": "Tm", "share": 25}, "added_cations_1e14_per_cm2": {"Sn": 5.44, "Tm": 1.81}, "method": "Learned potentials made this structure. NEP89 quenched the two films, and PET-MAD relaxed them, and then, with every mass set to 25 u, melted the middle of the stack at 5000 K, held it at 3200 K for 4.5 ps, cooled it to 1400 K in 9 ps and then to 100 K, and relaxed it. r²SCAN in our DFT code at 500 eV (PAW, Γ point, dipole correction) then relaxed it for up to 12 steps, towards 0.12 eV/Å. Atoms tagged 0 stayed where the potentials put them, and those tagged 2 moved as one body. The undoped stacks' and crystalline oxides' values were calculated beforehand in our DFT code, with the same PAW files. A threshold shift is the vacuum step of a blank, which is the same stack with a layer of HfO₂, less this stack's. The learned potential is poor for open 4f shells, so it melted Lu in place of Tm, and only the DFT relaxation tells the two apart. There Tm is trivalent, with its 4f electrons held in the core, so their levels are left out of the gap.", "check_against_measurements": "This method missed its check: for six elements, differences between mean shifts were 0.32 V off, where 0.25 was allowed and predicting no change gives 0.44. That supports a large change's direction, and not its size. The other quantities are unchecked. No measured shift was compared for Sn. No measured shift was compared for Tm.", "limits": "There is no silicon channel, gate metal or fixed charge, and the layer was put at the interface by hand. The potentials have no explicit long-range electrostatics. PET-MAD's energies favour large dipoles more than r²SCAN's do, so it probably exaggerates differences between layers. The slab's free faces can set its gap. The melt's height is fixed by an assumed volume for each oxide, which the added thickness mostly repeats.", "note": "This is one small glass. Its step scatters from glass to glass by 0.6 to 1.2 V, depending on the layer, so only the mean of many is a prediction. A state's shares are as our DFT code divides it among the atoms, and another division would give other shares.", "caution": "Some of these results are doubtful; see the notes after them.", "zero_of_the_shifts": "The blank only adds HfO₂ to HfO₂, which should shift nothing, yet its vacuum step lies 0.26 ± 0.05 V from that of the stack with no layer, for an unknown cause. So the zero of these shifts is unsure by about that much, and those from the blank were mostly more negative than the measured ones. This layer's mean shift is negative from the blank and positive from the stack with no layer, so the calculation doesn't show which way it moves a threshold.", "threshold_shift_of_all_cells_V": {"mean": -0.07, "standard_error": 0.075, "cells": 117, "mean_from_the_stack_with_no_layer": 0.19}, "r2SCAN": {"vacuum_step_hafnia_less_silica_eV": -2.161, "slab_gap_eV": 3.389, "highest_filled_state_shares": {"O": 0.96, "Si": 0.01, "Hf": 0.02, "Sn": 0.01, "Tm": 0.01}, "lowest_empty_state_shares": {"O": 0.54, "Si": 0.01, "Hf": 0.16, "Sn": 0.29, "Tm": 0.01}, "threshold_shift_V": 1.387, "largest_force_left_eV_per_angstrom": 0.078, "dopants": {"Sn": {"effective_coordination_number": 5.14, "oxygen_bond_angstrom": 2.032, "share_of_its_oxygens_on_Si": 0.41, "share_of_its_oxygens_on_Hf": 0.66}, "Tm": {"effective_coordination_number": 5.33, "oxygen_bond_angstrom": 2.225, "share_of_its_oxygens_on_Si": 0.42, "share_of_its_oxygens_on_Hf": 0.67}}, "Si_O_Si_bridges": 40, "oxygens_on_one_Si": 17, "O_O_bonds": 0}, "structure_from_the_learned_potentials": {"cell_angstrom": [10.5, 10.5, 29.0], "elements": "O O O O O O Si O O O O Si O Si O O O O O O Si Si O O O Si O O Si Si O O Si O O O Si Si O O O Si O Si O Si O O O O O Si Si Si O O Si Si O Si O Si O Si O O O Si O O O Si O O O Hf O O O Hf Hf Hf O O O Hf Hf O O O O O O O O O O O Hf O O Hf O Hf O Hf O O Hf Hf O O Hf O O Hf Hf Hf O O O O O Hf Hf Hf O O O O O O Hf O O O Hf Hf O O Hf Hf O O O O O O O Sn O Sn Sn Sn Sn Sn O O Tm O O O O O O Tm O", "tags": "10001101011011010100010001101011110100110100101110011000110110110010001012112222121121221212222111111221211221212112211222212111121221121112221211111111111111111111111", "positions_angstrom": [[0.545, 4.845, 12.243], [0.661, 9.747, 8.101], [6.392, 0.08, 5.836], [7.056, 6.276, 7.726], [8.01, 0.122, 10.082], [6.33, 5.043, 9.719], [3.548, 4.322, 8.348], [9.519, 1.388, 11.834], [1.014, 5.761, 5.478], [2.472, 8.657, 10.195], [8.459, 9.385, 13.134], [2.032, 4.522, 5.777], [2.327, 6.891, 12.12], [7.583, 9.135, 9.636], [0.21, 8.219, 5.983], [8.816, 2.361, 9.432], [8.786, 9.761, 6.826], [3.68, 5.563, 9.307], [6.623, 9.384, 8.251], [3.448, 2.837, 8.996], [7.683, 5.137, 8.657], [4.349, 8.99, 14.19], [4.848, 4.446, 7.379], [6.923, 8.059, 5.901], [3.56, 4.6, 5.126], [9.805, 6.85, 9.317], [4.753, 8.203, 15.709], [0.083, 6.417, 7.89], [1.75, 9.891, 9.39], [8.781, 2.547, 7.851], [4.691, 7.144, 10.9], [2.91, 4.311, 13.772], [3.342, 7.939, 11.409], [3.906, 8.971, 12.552], [0.452, 0.403, 5.723], [6.586, 2.142, 14.983], [10.4, 6.648, 6.28], [6.131, 1.59, 6.404], [0.282, 6.959, 10.584], [9.358, 1.546, 17.982], [1.228, 3.154, 5.328], [0.758, 6.445, 12.07], [7.602, 1.926, 6.963], [0.953, 1.858, 6.289], [8.875, 8.21, 9.199], [5.069, 4.354, 5.772], [8.794, 5.656, 9.694], [0.335, 9.938, 15.778], [5.649, 4.215, 13.567], [2.431, 1.623, 6.899], [10.278, 2.245, 7.344], [0.501, 0.784, 11.939], [8.334, 1.557, 10.733], [3.51, 1.493, 8.091], [5.62, 2.829, 5.452], [5.017, 1.381, 7.557], [6.967, 9.246, 12.569], [4.92, 5.618, 10.362], [8.871, 6.285, 5.793], [4.18, 3.901, 12.881], [0.947, 0.283, 10.48], [7.275, 6.494, 6.135], [6.977, 8.549, 11.057], [4.57, 10.371, 19.149], [2.263, 4.556, 7.389], [8.531, 4.134, 7.719], [7.236, 2.498, 11.441], [10.399, 9.663, 6.656], [6.222, 5.468, 5.38], [3.064, 0.186, 8.9], [10.427, 7.147, 13.28], [7.186, 9.444, 6.716], [1.448, 1.889, 12.677], [4.11, 10.175, 23.862], [4.174, 6.571, 20.259], [9.596, 7.803, 19.732], [9.347, 2.528, 21.861], [7.607, 7.735, 23.817], [7.613, 10.178, 23.865], [5.858, 3.776, 23.445], [0.251, 3.054, 16.905], [7.609, 1.117, 22.34], [0.726, 9.042, 19.666], [7.378, 5.852, 16.164], [4.108, 2.482, 23.812], [0.579, 10.117, 17.848], [4.113, 6.362, 22.339], [9.36, 10.498, 22.051], [6.128, 9.79, 19.319], [4.107, 4.925, 23.87], [0.536, 3.552, 19.168], [2.353, 2.522, 21.86], [0.613, 4.922, 23.874], [9.355, 7.776, 21.859], [5.862, 10.499, 22.048], [7.588, 6.778, 20.134], [1.802, 4.166, 17.023], [6.314, 1.804, 18.018], [7.625, 5.491, 18.312], [2.936, 6.471, 18.079], [7.669, 1.354, 20.165], [5.862, 9.027, 23.437], [5.856, 2.525, 21.857], [3.597, 4.581, 17.554], [7.608, 4.927, 23.874], [9.352, 2.669, 19.762], [6.373, 7.346, 17.939], [0.603, 2.48, 23.815], [9.357, 3.777, 23.449], [5.687, 7.757, 19.782], [5.861, 5.246, 22.055], [9.089, 9.428, 18.508], [7.61, 6.365, 22.345], [4.199, 5.673, 15.978], [6.269, 0.168, 12.423], [2.364, 9.024, 23.437], [0.614, 6.359, 22.342], [5.877, 2.948, 19.6], [5.782, 4.525, 18.216], [2.369, 7.771, 21.853], [7.602, 2.484, 23.817], [4.117, 7.733, 23.81], [9.361, 5.25, 22.062], [2.315, 7.68, 19.585], [4.11, 1.113, 22.337], [9.683, 6.044, 16.1], [0.512, 1.274, 20.301], [6.873, 10.017, 16.588], [1.066, 2.174, 15.225], [0.618, 7.73, 23.809], [7.706, 3.952, 19.774], [2.361, 5.244, 22.052], [9.361, 9.028, 23.442], [0.646, 6.572, 20.213], [10.22, 4.308, 15.132], [0.611, 10.171, 23.868], [6.763, 8.028, 16.048], [5.267, 1.142, 16.224], [3.748, 3.495, 19.367], [2.358, 10.496, 22.048], [0.609, 1.112, 22.342], [2.359, 3.776, 23.445], [0.927, 6.826, 15.959], [5.862, 7.774, 21.853], [1.575, 1.38, 17.861], [4.405, 2.93, 16.425], [4.349, 4.598, 11.458], [4.32, 0.123, 14.685], [9.289, 6.748, 18.055], [6.191, 2.014, 13.022], [4.221, 1.149, 20.12], [2.113, 2.345, 19.65], [2.817, 7.421, 16.246], [1.059, 3.638, 13.734], [10.007, 8.829, 14.211], [7.679, 0.305, 18.323], [9.114, 4.312, 17.426], [6.076, 8.535, 13.835], [5.892, 4.348, 15.593], [2.693, 8.702, 14.667], [8.755, 7.833, 15.454], [4.254, 2.276, 12.742], [0.678, 10.062, 13.035], [4.192, 0.176, 17.649], [3.911, 9.027, 19.774], [2.031, 0.413, 14.514], [2.087, 8.785, 17.67]]}, "structure_after_r2SCAN": {"cell_angstrom": [10.5, 10.5, 29.0], "elements": "O O O O O O Si O O O O Si O Si O O O O O O Si Si O O O Si O O Si Si O O Si O O O Si Si O O O Si O Si O Si O O O O O Si Si Si O O Si Si O Si O Si O Si O O O Si O O O Si O O O Hf O O O Hf Hf Hf O O O Hf Hf O O O O O O O O O O O Hf O O Hf O Hf O Hf O O Hf Hf O O Hf O O Hf Hf Hf O O O O O Hf Hf Hf O O O O O O Hf O O O Hf Hf O O Hf Hf O O O O O O O Sn O Sn Sn Sn Sn Sn O O Tm O O O O O O Tm O", "tags": "10001101011011010100010001101011110100110100101110011000110110110010001012112222121121221212222111111221211221212112211222212111121221121112221211111111111111111111111", "positions_angstrom": [[0.673, 4.701, 12.049], [0.661, 9.747, 8.101], [6.392, 0.08, 5.836], [7.056, 6.276, 7.726], [8.113, 0.035, 10.05], [6.351, 4.961, 9.691], [3.548, 4.322, 8.348], [9.551, 1.324, 11.824], [1.014, 5.761, 5.478], [2.536, 8.562, 10.068], [8.537, 9.191, 13.018], [2.032, 4.522, 5.777], [2.398, 6.791, 12.006], [7.639, 9.082, 9.557], [0.21, 8.219, 5.983], [8.871, 2.327, 9.422], [8.786, 9.761, 6.826], [3.688, 5.558, 9.31], [6.623, 9.384, 8.251], [3.448, 2.837, 8.996], [7.683, 5.137, 8.657], [4.464, 8.757, 14.017], [4.848, 4.446, 7.379], [6.923, 8.059, 5.901], [3.56, 4.6, 5.126], [9.818, 6.826, 9.295], [4.885, 7.931, 15.519], [0.083, 6.417, 7.89], [1.782, 9.818, 9.324], [8.781, 2.547, 7.851], [4.776, 7.061, 10.88], [2.987, 4.139, 13.671], [3.394, 7.852, 11.285], [3.943, 8.906, 12.411], [0.452, 0.403, 5.723], [6.795, 1.854, 14.79], [10.4, 6.648, 6.28], [6.131, 1.59, 6.404], [0.304, 6.934, 10.554], [9.594, 1.204, 17.712], [1.228, 3.154, 5.328], [0.845, 6.309, 11.96], [7.602, 1.926, 6.963], [0.953, 1.858, 6.289], [8.929, 8.188, 9.1], [5.069, 4.354, 5.772], [8.785, 5.664, 9.701], [0.502, 9.686, 15.622], [5.744, 3.935, 13.415], [2.431, 1.623, 6.899], [10.278, 2.245, 7.344], [0.51, 0.656, 11.842], [8.393, 1.479, 10.684], [3.51, 1.493, 8.091], [5.62, 2.829, 5.452], [5.017, 1.381, 7.557], [7.053, 9.052, 12.429], [4.957, 5.541, 10.332], [8.871, 6.285, 5.793], [4.243, 3.709, 12.771], [0.903, 0.124, 10.405], [7.275, 6.494, 6.135], [7.05, 8.398, 10.923], [4.801, 10.006, 18.897], [2.263, 4.556, 7.389], [8.531, 4.134, 7.719], [7.244, 2.374, 11.351], [10.399, 9.663, 6.656], [6.222, 5.468, 5.38], [3.064, 0.186, 8.9], [10.529, 6.925, 13.238], [7.186, 9.444, 6.716], [1.555, 1.733, 12.447], [4.355, 9.779, 23.572], [4.418, 6.194, 19.972], [9.828, 7.439, 19.464], [9.591, 2.132, 21.57], [7.851, 7.339, 23.526], [7.857, 9.781, 23.574], [6.102, 3.38, 23.154], [0.43, 2.736, 16.639], [7.854, 0.721, 22.049], [0.944, 8.678, 19.449], [7.608, 5.554, 15.911], [4.353, 2.086, 23.521], [0.792, 9.824, 17.673], [4.357, 5.966, 22.048], [9.604, 10.102, 21.76], [6.36, 9.432, 19.045], [4.352, 4.529, 23.58], [0.753, 3.221, 18.996], [2.597, 2.126, 21.569], [0.857, 4.526, 23.584], [9.599, 7.38, 21.568], [6.106, 10.103, 21.757], [7.82, 6.406, 19.867], [1.997, 3.818, 16.808], [6.571, 1.476, 17.764], [7.852, 5.144, 18.071], [3.139, 6.137, 17.822], [7.928, 0.961, 19.893], [6.107, 8.631, 23.146], [6.1, 2.129, 21.566], [3.797, 4.253, 17.296], [7.852, 4.53, 23.584], [9.554, 2.336, 19.489], [6.587, 6.996, 17.684], [0.847, 2.084, 23.524], [9.601, 3.38, 23.158], [5.908, 7.408, 19.51], [6.106, 4.85, 21.764], [9.32, 9.094, 18.284], [7.854, 5.969, 22.054], [4.468, 5.351, 15.765], [6.339, -0.035, 12.314], [2.608, 8.628, 23.147], [0.858, 5.963, 22.051], [6.084, 2.599, 19.335], [6.019, 4.167, 17.934], [2.613, 7.375, 21.562], [7.847, 2.087, 23.527], [4.361, 7.336, 23.52], [9.606, 4.854, 21.772], [2.529, 7.334, 19.322], [4.354, 0.717, 22.046], [9.872, 5.786, 15.826], [0.761, 0.866, 19.99], [7.072, 9.68, 16.337], [1.202, 1.91, 14.968], [0.863, 7.334, 23.518], [7.909, 3.59, 19.534], [2.606, 4.848, 21.761], [9.605, 8.632, 23.152], [0.876, 6.202, 19.932], [10.342, 4.02, 14.894], [0.855, 9.775, 23.577], [6.906, 7.681, 15.806], [5.483, 0.829, 16.02], [3.97, 3.146, 19.109], [2.602, 10.1, 21.758], [0.853, 0.716, 22.051], [2.603, 3.379, 23.154], [1.154, 6.465, 15.75], [6.107, 7.378, 21.562], [1.82, 1.077, 17.586], [4.607, 2.597, 16.209], [4.391, 4.482, 11.392], [4.487, -0.127, 14.516], [9.513, 6.403, 17.796], [6.206, 1.804, 12.879], [4.482, 0.796, 19.856], [2.329, 2.009, 19.367], [3.009, 7.112, 16.018], [1.166, 3.432, 13.494], [10.099, 8.66, 14.076], [7.912, -0.048, 18.047], [9.31, 3.968, 17.203], [6.154, 8.263, 13.622], [6.164, 4.0, 15.428], [2.824, 8.456, 14.499], [8.917, 7.605, 15.307], [4.267, 2.076, 12.62], [0.711, 9.923, 12.916], [4.407, -0.169, 17.41], [4.14, 8.669, 19.53], [2.213, 0.179, 14.292], [2.286, 8.46, 17.452]]}, "notes_on_the_results": {"known_limit": "Where our DFT code holds a lanthanide's 4f shell in the core, it uses pslibrary's PAW files with an added f projector. That projector was set by agreement with VASP, so a repeat in VASP isn't wholly independent. "}, "run_times": ["melt and quench of 2 cells with the learned potential PET-MAD, 64 runs (167 atoms): 2,134 to 5,450 s each on 4 vCPUs (AMD EPYC, Intel Xeon).", "r²SCAN relaxation in our DFT code, 127 runs (167 atoms): 148 to 1,973 s each on 16 vCPUs (AMD EPYC, Intel Xeon).", "HSE06 single point in our DFT code, 4 runs (167 atoms): 492 to 807 s each on 16 vCPUs (AMD EPYC)."]}